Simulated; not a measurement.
{"material": "amorphous In₂O₃ on InP", "family": "amorphous insulators on silicon, germanium and other cubic channels", "design": {"channel": "InP", "host": "In", "guest": null, "share": 0.1, "nitrogen": 0}, "what": "one periodic stack of amorphous In₂O₃ and InP(001), with two interfaces", "formula": "In112O108P40", "method": "A stack is periodic, with two abrupt interfaces on InP(001), and has no native oxide, interlayer, hydrogen or fixed charge. Both of the channel's faces end in In. The insulator has just enough extra anions to take the electrons of the faces' cut bonds. The insulator was melted and quenched between the faces by the learned potential PET-MAD, with every mass set to 25 u, under restraints that keep the channel whole, its back bonds free of anions, the anions apart and the film unpolarised. Then r²SCAN relaxed it for up to about eight steps at one k-point, with the channel's inner planes held, and lined up the two sides by the potentials at their atoms. The insulator's edges are medians over 6 cells of the glass alone, which PET-MAD quenched and r²SCAN relaxed. They are from PBE0 with 1/ε∞ of exact exchange, in one snapshot of PET-MAD's zero-point and 300 K vibrations. The channel's edges are HSE06's at r²SCAN's lattice, with the valence edge raised as spin–orbit coupling raises r²SCAN's. The code is our DFT code, but for the channel's lattice and spin–orbit shift and the glass's ε∞, which are VASP's.", "check_against_measurements": {"summary": "This method failed its check, against internal photoemission from one group on 12 channels and photoemission from seven groups on silicon. Between channels, a change in the insulator's conduction edge over the channel's valence edge was 0.68 eV off (root mean square), where 0.5 was allowed and predicting no change gives 0.70. A change of insulator was 0.69 eV off for electrons, against 0.64, and 0.87 for holes, against 0.92. Without silica, both were about twice as far off as predicting no change. Against internal photoemission, the conduction edges of insulators other than silica lay 0.5 eV too low on silicon, on average, and 0.5 eV too high on germanium. Barriers for holes were 0.7 eV too high on average, and Al₂O₃'s and HfO₂'s on silicon 0.9 to 2.3 eV too high. Nine of the alloy channels weren't compared, SiGe among them. The channel's gap, which the barrier for electrons subtracts, is unchecked, as are the density, the permittivity and the bonds.", "properties": {}}, "caveats": ["The potential feels no long-range field, and it sets where the ions near the interface end up, and so the interface's dipole. Melting eight pairs again in r²SCAN moved their mean barriers by up to 0.7 eV, and the standard errors leave that out.", "A stack has a gap if r²SCAN gives it over 0.3 eV at its one k-point. The others are averaged in, and the mean is unsound if they are the majority.", "By our own rule, a cell is partly crystallised if its cations' strongest Bragg peak is over half a perfect crystal's. Glassy ones have 0.15 to 0.4 of it, and some lie between.", "The hybrid's gaps of these glasses can miss those of real films by about 2 eV either way. Silica's is 9.9 eV against a measured 8.9 (Afanas'ev and Stesmans, 2000)."], "this_stack": {"electron_barrier_ev": -1.154, "hole_barrier_ev": 2.178, "r2scan_gap_at_one_k_point_ev": 0.449}, "mean_of_all_stacks": {"electron_barrier_ev": null, "hole_barrier_ev": null, "percent_with_a_gap": 40.0}, "partly_crystallised": false, "strongest_bragg_peak_of_the_cations": 0.242, "mean_atom_of_the_channel_faces": {"bonds_to_insulator_anions": 2.5, "bonds_to_insulator_cations": 0.062, "bonds_along_the_face": 0.0, "share_with_under_four_bonds": 0.0}, "largest_force_left_ev_angstrom": 0.06, "quench_ps": 14.1, "structure_from_learned_potential": {"lattice_angstrom": [[11.81, 0.0, 0.0], [0.0, 11.81, 0.0], [0.0, 0.0, 33.496]], "sites_fractional": [["In", 0.0023, 0.0089, 0.4401], ["In", 0.2492, 0.2229, 0.4464], ["In", 0.0183, 0.4944, 0.4441], ["In", 0.258, 0.7552, 0.4534], ["In", 0.5383, 0.0101, 0.4377], ["In", 0.77, 0.2183, 0.4542], ["In", 0.5309, 0.5168, 0.4339], ["In", 0.7827, 0.7198, 0.4537], ["P", 0.1375, 0.3656, 0.3981], ["P", 0.3887, 0.1257, 0.3996], ["P", 0.1365, 0.8771, 0.3997], ["P", 0.3749, 0.6333, 0.3997], ["P", 0.6459, 0.366, 0.4006], ["P", 0.8755, 0.1284, 0.3939], ["P", 0.6494, 0.8647, 0.399], ["P", 0.8893, 0.6192, 0.3961], ["In", 0.0038, 0.256, 0.353], ["In", 0.2555, 0.0024, 0.3541], ["In", 0.0065, 0.7557, 0.3542], ["In", 0.2514, 0.5022, 0.3545], ["In", 0.5076, 0.2583, 0.3545], ["In", 0.7507, 0.9995, 0.3523], ["In", 0.5062, 0.7572, 0.3549], ["In", 0.755, 0.501, 0.3536], ["P", 0.125, 0.125, 0.3085], ["P", 0.375, 0.375, 0.3085], ["P", 0.125, 0.625, 0.3085], ["P", 0.375, 0.875, 0.3085], ["P", 0.625, 0.125, 0.3085], ["P", 0.875, 0.375, 0.3085], ["P", 0.625, 0.625, 0.3085], ["P", 0.875, 0.875, 0.3085], ["In", 0.0, 0.0, 0.2644], ["In", 0.25, 0.25, 0.2644], ["In", 0.0, 0.5, 0.2644], ["In", 0.25, 0.75, 0.2644], ["In", 0.5, 0.0, 0.2644], ["In", 0.75, 0.25, 0.2644], ["In", 0.5, 0.5, 0.2644], ["In", 0.75, 0.75, 0.2644], ["P", 0.125, 0.375, 0.2204], ["P", 0.375, 0.125, 0.2204], ["P", 0.125, 0.875, 0.2204], ["P", 0.375, 0.625, 0.2204], ["P", 0.625, 0.375, 0.2204], ["P", 0.875, 0.125, 0.2204], ["P", 0.625, 0.875, 0.2204], ["P", 0.875, 0.625, 0.2204], ["In", 0.0, 0.25, 0.1763], ["In", 0.25, 0.0, 0.1763], ["In", 0.0, 0.75, 0.1763], ["In", 0.25, 0.5, 0.1763], ["In", 0.5, 0.25, 0.1763], ["In", 0.75, 0.0, 0.1763], ["In", 0.5, 0.75, 0.1763], ["In", 0.75, 0.5, 0.1763], ["P", 0.125, 0.125, 0.1322], ["P", 0.375, 0.375, 0.1322], ["P", 0.125, 0.625, 0.1322], ["P", 0.375, 0.875, 0.1322], ["P", 0.625, 0.125, 0.1322], ["P", 0.875, 0.375, 0.1322], ["P", 0.625, 0.625, 0.1322], ["P", 0.875, 0.875, 0.1322], ["In", 0.0058, 0.9964, 0.0888], ["In", 0.262, 0.2404, 0.084], ["In", 0.0097, 0.4942, 0.086], ["In", 0.2603, 0.7408, 0.0873], ["In", 0.494, 0.0089, 0.0854], ["In", 0.7492, 0.2473, 0.0876], ["In", 0.5071, 0.4973, 0.0856], ["In", 0.7584, 0.7377, 0.0889], ["P", 0.1435, 0.3742, 0.0409], ["P", 0.3848, 0.1274, 0.0331], ["P", 0.1346, 0.8701, 0.0457], ["P", 0.3926, 0.6307, 0.0389], ["P", 0.63, 0.3695, 0.0412], ["P", 0.8816, 0.1228, 0.046], ["P", 0.6293, 0.8701, 0.05], ["P", 0.8762, 0.6127, 0.0424], ["In", 0.0119, 0.2409, 0.9999], ["In", 0.2483, 0.9866, 0.9936], ["In", 0.9995, 0.7555, 0.0052], ["In", 0.2843, 0.4861, 0.996], ["In", 0.521, 0.2888, 0.9778], ["In", 0.7669, 0.9766, 0.0077], ["In", 0.5098, 0.7798, 0.9958], ["In", 0.7845, 0.453, 0.9937], ["O", 0.5451, 0.4857, 0.7881], ["O", 0.1455, 0.6097, 0.4727], ["In", 0.1607, 0.1783, 0.7505], ["O", 0.9547, 0.3526, 0.4804], ["In", 0.0175, 0.7335, 0.5019], ["In", 0.2939, 0.5217, 0.4967], ["In", 0.0029, 0.0091, 0.9451], ["In", 0.5378, 0.7639, 0.4973], ["O", 0.2034, 0.4322, 0.6391], ["O", 0.7708, 0.3834, 0.72], ["In", 0.159, 0.2594, 0.6342], ["O", 0.2384, 0.2954, 0.7949], ["O", 0.9152, 0.859, 0.4694], ["O", 0.5195, 0.8381, 0.5571], ["In", 0.7243, 0.1739, 0.9292], ["In", 0.7887, 0.8308, 0.6683], ["O", 0.7171, 0.3099, 0.5055], ["O", 0.1655, 0.741, 0.7799], ["In", 0.5141, 0.8886, 0.8217], ["O", 0.8014, 0.9254, 0.7261], ["O", 0.7807, 0.2787, 0.8797], ["In", 0.5489, 0.6143, 0.74], ["O", 0.2837, 0.0576, 0.7425], ["O", 0.5854, 0.7351, 0.7896], ["O", 0.3987, 0.5649, 0.7072], ["In", 0.6112, 0.6438, 0.8435], ["O", 0.3579, 0.8346, 0.806], ["In", 0.841, 0.4428, 0.516], ["In", 0.7212, 0.4403, 0.7841], ["O", 0.0141, 0.2891, 0.7589], ["O", 0.1854, 0.4598, 0.7245], ["In", 0.4497, 0.0073, 0.5367], ["In", 0.9418, 0.5615, 0.8412], ["In", 0.6776, 0.0417, 0.7459], ["O", 0.611, 0.523, 0.6875], ["O", 0.4527, 0.9658, 0.8811], ["O", 0.4899, 0.5936, 0.5808], ["In", 0.7878, 0.547, 0.6935], ["In", 0.243, 0.8994, 0.7627], ["O", 0.6277, 0.7619, 0.7065], ["O", 0.9414, 0.4568, 0.569], ["O", 0.643, 0.8181, 0.8621], ["In", 0.9509, 0.3009, 0.9087], ["In", 0.497, 0.5691, 0.6421], ["O", 0.4518, 0.3062, 0.7348], ["O", 0.3248, 0.1233, 0.5153], ["O", 0.6221, 0.6447, 0.4623], ["In", 0.8615, 0.3318, 0.6139], ["O", 0.9826, 0.9553, 0.8847], ["O", 0.5591, 0.0938, 0.5733], ["O", 0.8938, 0.106, 0.4848], ["In", 0.3309, 0.3928, 0.6943], ["In", 0.4139, 0.3637, 0.8018], ["O", 0.2488, 0.2322, 0.6916], ["In", 0.3874, 0.5119, 0.9049], ["O", 0.093, 0.6327, 0.8684], ["O", 0.9347, 0.9036, 0.6352], ["O", 0.2389, 0.5639, 0.9427], ["In", 0.0774, 0.505, 0.6754], ["O", 0.5394, 0.1884, 0.6673], ["In", 0.2668, 0.0184, 0.6165], ["O", 0.3655, 0.6983, 0.5062], ["O", 0.3688, 0.6873, 0.8821], ["O", 0.4606, 0.3936, 0.6495], ["O", 0.0624, 0.8813, 0.7288], ["O", 0.66, 0.081, 0.4785], ["O", 0.9978, 0.6813, 0.9484], ["O", 0.7592, 0.5351, 0.838], ["O", 0.6344, 0.7926, 0.9503], ["O", 0.4122, 0.4165, 0.96], ["O", 0.2485, 0.3475, 0.4882], ["O", 0.8706, 0.7568, 0.8819], ["In", 0.952, 0.9783, 0.7661], ["O", 0.7694, 0.2785, 0.7965], ["In", 0.2501, 0.6969, 0.8342], ["In", 0.0152, 0.2137, 0.5196], ["In", 0.297, 0.2896, 0.546], ["O", 0.3153, 0.1928, 0.6042], ["O", 0.7192, 0.0404, 0.8814], ["In", 0.8445, 0.6039, 0.5905], ["In", 0.5987, 0.3385, 0.6977], ["O", 0.7403, 0.5678, 0.949], ["O", 0.0164, 0.5999, 0.6256], ["In", 0.4267, 0.1626, 0.8783], ["O", 0.1576, 0.8415, 0.4958], ["In", 0.3728, 0.7327, 0.5725], ["O", 0.257, 0.1376, 0.8738], ["In", 0.6965, 0.115, 0.6493], ["In", 0.7942, 0.9661, 0.5003], ["O", 0.9359, 0.3809, 0.9719], ["O", 0.4528, 0.9168, 0.4813], ["O", 0.1181, 0.3578, 0.9164], ["In", 0.6014, 0.9351, 0.9148], ["In", 0.4969, 0.8699, 0.6839], ["In", 0.722, 0.4506, 0.8998], ["O", 0.5189, 0.2268, 0.8303], ["In", 0.8984, 0.2474, 0.7082], ["In", 0.1935, 0.0006, 0.5181], ["O", 0.0043, 0.1019, 0.7195], ["O", 0.7334, 0.593, 0.7532], ["O", 0.6604, 0.942, 0.6442], ["In", 0.6747, 0.8701, 0.5836], ["O", 0.0508, 0.0492, 0.5484], ["O", 0.9038, 0.1583, 0.9455], ["O", 0.731, 0.1703, 0.71], ["In", 0.9383, 0.0603, 0.5952], ["In", 0.4041, 0.1224, 0.7041], ["O", 0.464, 0.4775, 0.4889], ["In", 0.072, 0.5271, 0.925], ["O", 0.2227, 0.6901, 0.6023], ["O", 0.3872, 0.9934, 0.659], ["O", 0.904, 0.598, 0.4858], ["In", 0.1177, 0.488, 0.5837], ["O", 0.9107, 0.4798, 0.8974], ["In", 0.3224, 0.85, 0.9088], ["In", 0.5563, 0.4719, 0.5417], ["In", 0.267, 0.747, 0.6628], ["In", 0.1855, 0.3024, 0.8614], ["In", 0.0146, 0.7154, 0.7453], ["In", 0.6866, 0.1617, 0.8341], ["O", 0.6881, 0.3402, 0.9524], ["O", 0.8805, 0.2189, 0.5637], ["O", 0.3908, 0.8817, 0.9653], ["O", 0.3039, 0.9266, 0.5648], ["O", 0.1374, 0.6636, 0.6977], ["O", 0.6697, 0.0354, 0.9623], ["O", 0.8747, 0.7033, 0.703], ["In", 0.2701, 0.6306, 0.7434], ["In", 0.7001, 0.1832, 0.5499], ["In", 0.1208, 0.4386, 0.7817], ["O", 0.3378, 0.7959, 0.7183], ["O", 0.3508, 0.3761, 0.8648], ["O", 0.2794, 0.5419, 0.7986], ["O", 0.4753, 0.3222, 0.5553], ["In", 0.0477, 0.9804, 0.677], ["O", 0.1568, 0.8974, 0.9434], ["O", 0.7818, 0.0025, 0.5631], ["O", 0.1922, 0.856, 0.865], ["O", 0.9869, 0.5683, 0.779], ["O", 0.8803, 0.8242, 0.7953], ["O", 0.5211, 0.9989, 0.7263], ["O", 0.7103, 0.8134, 0.5068], ["O", 0.5613, 0.5249, 0.8848], ["O", 0.6378, 0.0049, 0.8041], ["O", 0.1651, 0.8803, 0.6432], ["In", 0.0573, 0.7703, 0.6096], ["O", 0.1219, 0.2946, 0.5685], ["In", 0.746, 0.771, 0.7578], ["O", 0.1226, 0.1163, 0.4718], ["O", 0.8694, 0.1567, 0.644], ["O", 0.4356, 0.7414, 0.6409], ["In", 0.9363, 0.241, 0.814], ["O", 0.2682, 0.4807, 0.555], ["O", 0.5308, 0.1869, 0.9261], ["In", 0.1272, 0.0291, 0.8547], ["O", 0.7501, 0.738, 0.6152], ["O", 0.8888, 0.8774, 0.9733], ["O", 0.1132, 0.1043, 0.9801], ["In", 0.8195, 0.9115, 0.85], ["O", 0.6839, 0.2609, 0.6084], ["O", 0.1032, 0.0926, 0.6312], ["O", 0.8595, 0.0699, 0.8092], ["O", 0.7206, 0.5298, 0.5486], ["In", 0.4899, 0.2465, 0.6102], ["In", 0.0493, 0.7882, 0.8981], ["O", 0.0338, 0.1881, 0.8627], ["O", 0.7994, 0.4867, 0.636], ["O", 0.9922, 0.3449, 0.6634], ["O", 0.0324, 0.3964, 0.8335], ["O", 0.9618, 0.73, 0.5602], ["In", 0.8001, 0.7257, 0.9377], ["O", 0.1125, 0.0253, 0.7934]]}, "structure_after_r2scan": {"lattice_angstrom": [[11.81, 0.0, 0.0], [0.0, 11.81, 0.0], [0.0, 0.0, 33.496]], "sites_fractional": [["In", 0.9765, 0.0079, 0.4398], ["In", 0.2324, 0.2159, 0.4499], ["In", 0.9985, 0.4898, 0.4435], ["In", 0.2302, 0.7578, 0.4539], ["In", 0.521, 0.0111, 0.4386], ["In", 0.7527, 0.2226, 0.4548], ["In", 0.5155, 0.523, 0.4349], ["In", 0.7627, 0.7209, 0.4448], ["P", 0.1282, 0.3633, 0.3997], ["P", 0.3766, 0.1284, 0.4007], ["P", 0.122, 0.881, 0.4003], ["P", 0.3605, 0.6364, 0.4002], ["P", 0.6346, 0.3704, 0.4028], ["P", 0.861, 0.133, 0.394], ["P", 0.6364, 0.8675, 0.3993], ["P", 0.8823, 0.6157, 0.3935], ["In", 0.0001, 0.2525, 0.3531], ["In", 0.2511, 0.0002, 0.3544], ["In", 0.0037, 0.7529, 0.3532], ["In", 0.2461, 0.4972, 0.355], ["In", 0.5031, 0.256, 0.3549], ["In", 0.7466, 0.9965, 0.3521], ["In", 0.4987, 0.7519, 0.3548], ["In", 0.7476, 0.4945, 0.3528], ["P", 0.125, 0.125, 0.3085], ["P", 0.375, 0.375, 0.3085], ["P", 0.125, 0.625, 0.3085], ["P", 0.375, 0.875, 0.3085], ["P", 0.625, 0.125, 0.3085], ["P", 0.875, 0.375, 0.3085], ["P", 0.625, 0.625, 0.3085], ["P", 0.875, 0.875, 0.3085], ["In", 0.0, 0.0, 0.2644], ["In", 0.25, 0.25, 0.2644], ["In", 0.0, 0.5, 0.2644], ["In", 0.25, 0.75, 0.2644], ["In", 0.5, 0.0, 0.2644], ["In", 0.75, 0.25, 0.2644], ["In", 0.5, 0.5, 0.2644], ["In", 0.75, 0.75, 0.2644], ["P", 0.125, 0.375, 0.2204], ["P", 0.375, 0.125, 0.2204], ["P", 0.125, 0.875, 0.2204], ["P", 0.375, 0.625, 0.2204], ["P", 0.625, 0.375, 0.2204], ["P", 0.875, 0.125, 0.2204], ["P", 0.625, 0.875, 0.2204], ["P", 0.875, 0.625, 0.2204], ["In", 0.0, 0.25, 0.1763], ["In", 0.25, 0.0, 0.1763], ["In", 0.0, 0.75, 0.1763], ["In", 0.25, 0.5, 0.1763], ["In", 0.5, 0.25, 0.1763], ["In", 0.75, 0.0, 0.1763], ["In", 0.5, 0.75, 0.1763], ["In", 0.75, 0.5, 0.1763], ["P", 0.125, 0.125, 0.1322], ["P", 0.375, 0.375, 0.1322], ["P", 0.125, 0.625, 0.1322], ["P", 0.375, 0.875, 0.1322], ["P", 0.625, 0.125, 0.1322], ["P", 0.875, 0.375, 0.1322], ["P", 0.625, 0.625, 0.1322], ["P", 0.875, 0.875, 0.1322], ["In", 0.9997, 0.0008, 0.089], ["In", 0.2579, 0.2442, 0.0848], ["In", 0.0026, 0.5002, 0.0867], ["In", 0.2568, 0.7447, 0.0874], ["In", 0.4921, 0.0094, 0.0856], ["In", 0.7444, 0.251, 0.0881], ["In", 0.5034, 0.4998, 0.0861], ["In", 0.7554, 0.7411, 0.0892], ["P", 0.134, 0.377, 0.0424], ["P", 0.3808, 0.1319, 0.0318], ["P", 0.1298, 0.8749, 0.0454], ["P", 0.3849, 0.6288, 0.0383], ["P", 0.6181, 0.3666, 0.0412], ["P", 0.8695, 0.1221, 0.0457], ["P", 0.6211, 0.8672, 0.0503], ["P", 0.8677, 0.6143, 0.041], ["In", 0.9964, 0.2495, 0.0033], ["In", 0.2286, 0.0096, 0.9958], ["In", 0.9902, 0.7613, 0.0062], ["In", 0.2706, 0.4861, 0.9966], ["In", 0.5024, 0.2841, 0.9778], ["In", 0.7524, 0.9757, 0.0063], ["In", 0.511, 0.7654, 0.9958], ["In", 0.7662, 0.4504, 0.9939], ["O", 0.5106, 0.469, 0.7857], ["O", 0.1196, 0.6107, 0.4721], ["In", 0.1179, 0.1761, 0.7513], ["O", 0.9223, 0.3502, 0.4797], ["In", 0.9845, 0.7306, 0.5012], ["In", 0.268, 0.5241, 0.496], ["In", 0.9881, 0.0142, 0.9463], ["In", 0.5115, 0.7663, 0.4996], ["O", 0.1628, 0.4362, 0.6386], ["O", 0.7363, 0.3829, 0.7201], ["In", 0.1194, 0.2631, 0.6338], ["O", 0.2037, 0.2929, 0.7941], ["O", 0.8778, 0.8552, 0.4688], ["O", 0.476, 0.8387, 0.5598], ["In", 0.7014, 0.1679, 0.9276], ["In", 0.7479, 0.8311, 0.6688], ["O", 0.6892, 0.312, 0.506], ["O", 0.124, 0.7422, 0.781], ["In", 0.4787, 0.8847, 0.8231], ["O", 0.7563, 0.9246, 0.7264], ["O", 0.7599, 0.2741, 0.8774], ["In", 0.5085, 0.6067, 0.7421], ["O", 0.2359, 0.0538, 0.7399], ["O", 0.5458, 0.7268, 0.7923], ["O", 0.3584, 0.5618, 0.7085], ["In", 0.5818, 0.6448, 0.8476], ["O", 0.3213, 0.8356, 0.8054], ["In", 0.8096, 0.448, 0.5147], ["In", 0.6887, 0.4372, 0.7848], ["O", 0.9752, 0.2869, 0.7604], ["O", 0.1438, 0.4594, 0.724], ["In", 0.4129, 0.0063, 0.537], ["In", 0.9097, 0.5591, 0.8422], ["In", 0.6287, 0.0393, 0.7435], ["O", 0.5695, 0.5145, 0.6888], ["O", 0.4233, 0.9651, 0.8794], ["O", 0.4544, 0.5919, 0.5829], ["In", 0.7445, 0.547, 0.6937], ["In", 0.2016, 0.8983, 0.7635], ["O", 0.582, 0.7573, 0.7079], ["O", 0.9061, 0.4608, 0.5688], ["O", 0.6101, 0.8161, 0.864], ["In", 0.9271, 0.2991, 0.9103], ["In", 0.4545, 0.5645, 0.6439], ["O", 0.411, 0.2959, 0.7348], ["O", 0.2911, 0.1263, 0.5139], ["O", 0.6046, 0.6566, 0.4629], ["In", 0.8221, 0.3346, 0.6142], ["O", 0.9564, 0.9519, 0.8874], ["O", 0.5199, 0.0998, 0.5724], ["O", 0.8678, 0.1031, 0.4864], ["In", 0.2906, 0.3905, 0.6958], ["In", 0.3834, 0.3491, 0.8013], ["O", 0.2058, 0.2326, 0.6916], ["In", 0.3607, 0.5073, 0.9047], ["O", 0.0655, 0.6266, 0.8678], ["O", 0.8925, 0.9064, 0.6361], ["O", 0.2165, 0.5605, 0.9433], ["In", 0.0358, 0.5062, 0.6749], ["O", 0.4967, 0.1839, 0.6662], ["In", 0.2216, 0.0204, 0.6154], ["O", 0.3362, 0.7013, 0.5064], ["O", 0.3425, 0.6833, 0.8804], ["O", 0.4162, 0.3903, 0.6503], ["O", 0.0167, 0.8805, 0.7295], ["O", 0.6387, 0.0847, 0.4797], ["O", 0.9805, 0.6863, 0.9476], ["O", 0.727, 0.5314, 0.8389], ["O", 0.6448, 0.7987, 0.9544], ["O", 0.3937, 0.4139, 0.9597], ["O", 0.2233, 0.3504, 0.4883], ["O", 0.8424, 0.7483, 0.8799], ["In", 0.9088, 0.9775, 0.7676], ["O", 0.7338, 0.2728, 0.7952], ["In", 0.2199, 0.695, 0.8338], ["In", 0.982, 0.2146, 0.5206], ["In", 0.26, 0.2941, 0.5465], ["O", 0.275, 0.1942, 0.6042], ["O", 0.6817, 0.034, 0.882], ["In", 0.8072, 0.6059, 0.5906], ["In", 0.5598, 0.33, 0.6995], ["O", 0.7164, 0.5631, 0.9494], ["O", 0.9762, 0.605, 0.6258], ["In", 0.3993, 0.1518, 0.8787], ["O", 0.1202, 0.8428, 0.4952], ["In", 0.336, 0.7293, 0.5729], ["O", 0.2297, 0.1349, 0.8712], ["In", 0.6548, 0.1133, 0.6473], ["In", 0.766, 0.9657, 0.5026], ["O", 0.9207, 0.3837, 0.972], ["O", 0.4311, 0.9191, 0.4815], ["O", 0.0952, 0.3567, 0.9151], ["In", 0.5654, 0.9308, 0.9205], ["In", 0.4534, 0.8654, 0.6832], ["In", 0.696, 0.4455, 0.9004], ["O", 0.4865, 0.2139, 0.8287], ["In", 0.8572, 0.2468, 0.7086], ["In", 0.157, 0.0017, 0.5179], ["O", 0.9578, 0.1001, 0.7211], ["O", 0.6937, 0.5908, 0.754], ["O", 0.6183, 0.9396, 0.6443], ["In", 0.6405, 0.8675, 0.582], ["O", 0.0203, 0.0526, 0.5515], ["O", 0.8785, 0.1556, 0.9444], ["O", 0.6833, 0.1724, 0.7097], ["In", 0.9005, 0.0653, 0.5967], ["In", 0.3583, 0.1188, 0.7022], ["O", 0.4405, 0.4863, 0.489], ["In", 0.0492, 0.5248, 0.9255], ["O", 0.1814, 0.694, 0.6013], ["O", 0.3423, 0.9887, 0.6576], ["O", 0.8757, 0.5958, 0.4837], ["In", 0.0811, 0.4948, 0.5832], ["O", 0.8843, 0.4793, 0.8988], ["In", 0.3, 0.8475, 0.9094], ["In", 0.5244, 0.4743, 0.5432], ["In", 0.2222, 0.7485, 0.6622], ["In", 0.1578, 0.2989, 0.8603], ["In", 0.9718, 0.7154, 0.7466], ["In", 0.6554, 0.1516, 0.8331], ["O", 0.6687, 0.3339, 0.9513], ["O", 0.8475, 0.2224, 0.5652], ["O", 0.419, 0.8655, 0.9554], ["O", 0.2635, 0.9308, 0.5642], ["O", 0.0939, 0.664, 0.698], ["O", 0.6447, 0.0394, 0.9645], ["O", 0.8315, 0.7031, 0.7041], ["In", 0.2266, 0.6316, 0.7427], ["In", 0.6655, 0.1835, 0.549], ["In", 0.0845, 0.4366, 0.7818], ["O", 0.2921, 0.7948, 0.7181], ["O", 0.3218, 0.3758, 0.8628], ["O", 0.2394, 0.5433, 0.7973], ["O", 0.4358, 0.3289, 0.5561], ["In", 0.0057, 0.9806, 0.6782], ["O", 0.1644, 0.9192, 0.9449], ["O", 0.7461, 0.0116, 0.5658], ["O", 0.1629, 0.8517, 0.8663], ["O", 0.9493, 0.5661, 0.7794], ["O", 0.8393, 0.822, 0.7954], ["O", 0.4723, 0.9948, 0.7257], ["O", 0.6729, 0.8259, 0.5192], ["O", 0.5342, 0.5204, 0.8864], ["O", 0.6046, 0.9953, 0.8022], ["O", 0.1211, 0.8823, 0.643], ["In", 0.0146, 0.7748, 0.6087], ["O", 0.0862, 0.2993, 0.5682], ["In", 0.7022, 0.7698, 0.7586], ["O", 0.0932, 0.1175, 0.4722], ["O", 0.8272, 0.159, 0.646], ["O", 0.392, 0.7359, 0.6421], ["In", 0.8984, 0.2416, 0.8174], ["O", 0.2308, 0.4885, 0.5543], ["O", 0.5054, 0.1835, 0.925], ["In", 0.0974, 0.0262, 0.8554], ["O", 0.7133, 0.738, 0.6162], ["O", 0.8848, 0.8843, 0.9748], ["O", 0.0937, 0.1177, 0.9797], ["In", 0.7818, 0.9054, 0.8518], ["O", 0.6453, 0.2629, 0.608], ["O", 0.0612, 0.0966, 0.6335], ["O", 0.8253, 0.066, 0.8136], ["O", 0.6878, 0.5327, 0.5484], ["In", 0.4509, 0.2471, 0.6097], ["In", 0.0179, 0.7833, 0.8944], ["O", 0.0071, 0.1862, 0.8628], ["O", 0.7605, 0.4887, 0.6362], ["O", 0.9525, 0.3462, 0.6638], ["O", 0.9976, 0.3948, 0.8339], ["O", 0.9232, 0.7325, 0.5592], ["In", 0.7916, 0.7157, 0.9393], ["O", 0.0732, 0.0213, 0.7943]]}, "definitions": "The barrier for holes is the channel's valence edge less the insulator's, and that for electrons is the insulator's conduction edge less the channel's. By our own rule, the glass's valence edge passes over one filled level for every 20 anions, which in oxides usually puts it 0.2 to 0.7 eV under the highest, and with nitrogen can put it further. Its conduction edge passes over up to as many empty levels that are spread over fewer than ten atoms.", "notes_on_the_results": {"why_null": "Most of this design's stacks have no gap, so charge can cross their interfaces and pin the line-up. The mean barriers are left null, as are those of each stack with no gap."}, "run_times": ["r²SCAN and HSE06 on the channel's crystal in our DFT code (8 atoms): 28 s on 16 vCPUs (AMD EPYC).", "melt, quench and vibrations of the glass with PET-MAD, 6 runs (115 atoms): 1,498 to 3,510 s each on 4 vCPUs (AMD EPYC, Intel Xeon).", "r²SCAN relaxation of the glass in our DFT code, 6 runs (115 atoms): 99 to 531 s each on 16 vCPUs (AMD EPYC, Intel Xeon).", "levels of the glass in our DFT code, once with HSE06 and twice with dielectric-dependent PBE0, 6 runs (115 atoms): 359 to 813 s each on 16 vCPUs (AMD EPYC, Intel Xeon).", "melt and quench of the insulator on the channel with PET-MAD, 10 runs (260 atoms): 1,040 to 4,468 s each on 16 vCPUs (AMD EPYC, Intel Xeon).", "r²SCAN relaxation of the stack in our DFT code, 10 runs (260 atoms): 276 to 1,397 s each on 16 vCPUs (AMD EPYC, Intel Xeon)."]}